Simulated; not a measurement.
{"formula": "Mg2Sn3O8", "space_group": "P6_3mc", "property": "phonon spectrum", "method": {"name": "harmonic phonons by finite displacements in r²SCAN", "program": "The DFT code for the forces and phonopy 4.13 for the interpolation, with our own scripts for the force constants and sums", "known_error": "In our tests of r²SCAN on insulators without moments, the highest optical frequency at Γ, without any longitudinal shift, was typically 1.3% from the measured one (91 crystals) and the entropy at 298 K 1.2% (62), with nine in ten within about 6 and 4%, but one soft polar mode was 30% too low."}, "notes": ["The force constants are from frozen waves at 4 distinct wavevectors, on a superlattice that is at least 12 Å across.", "The LO–TO splitting is from Born charges and ε∞ found by perturbation theory with r²SCAN.", "The optical frequencies at Γ are without the shift of the longitudinal modes.", "The sums over the modes are given whether or not the crystal survives to each temperature, and leave out anharmonicity and thermal expansion.", "An instability between the calculated wavevectors could be missed, as could a weak one to a uniform strain.", "The Debye temperature is that of a Debye spectrum with the same mean frequency, and can lie far from the usual one, which rests on the sound waves.", "The dispersion's lines are in the reciprocal axes of the conventional cell, and run from Γ up to the wave that doubles the primitive cell. A point with * is interpolated, which is least sure for the lowest branches, and can make a real mode imaginary. At ζ = 0 the longitudinal modes have their shift for that direction.", "The values leave out spin–orbit coupling.", "The remaining notes are on the crystal's structure and ground state.", "The gap in r²SCAN is typically 20 to 30% too narrow, by our tests."], "caution": "The crystal's structure or ground state is in some doubt; see the notes after the results.", "values": {"has_imaginary_modes": false, "highest_frequency_cm-1": 683, "optical_frequencies_at_gamma_cm-1": [76, 76, 109, 116, 119, 119, 121, 125, 125, 182, 182, 200, 200, 202, 202, 203, 210, 210, 246, 279, 279, 287, 306, 306, 306, 326, 326, 326, 328, 347, 347, 379, 381, 384, 386, 386, 403, 403, 404, 411, 411, 415, 415, 446, 446, 456, 464, 464, 477, 487, 487, 495, 505, 505, 512, 516, 522, 538, 544, 544, 544, 544, 569, 569, 569, 574, 574, 619, 619, 620, 623, 623, 627, 641, 675], "highest_longitudinal_frequency_at_gamma_cm-1": 683, "frequencies_at_zone_boundary_cm-1": {"A": [49, 49, 49, 49, 81, 81, 118, 118, 123, 123, 123, 123, 192, 192, 192, 192, 207, 207, 207, 207, 232, 232, 289, 289, 289, 289, 304, 304, 338, 338, 338, 338, 345, 345, 382, 382, 392, 392, 397, 397, 397, 397, 413, 413, 413, 413, 453, 453, 453, 453, 477, 477, 500, 500, 500, 500, 517, 517, 518, 518, 539, 539, 539, 539, 574, 574, 574, 574, 579, 579, 621, 621, 621, 621, 624, 624, 680, 680], "M": [72, 89, 95, 98, 101, 103, 105, 122, 142, 145, 169, 175, 186, 188, 196, 201, 208, 213, 222, 224, 247, 251, 263, 275, 280, 286, 286, 289, 297, 304, 317, 327, 332, 340, 352, 360, 378, 395, 401, 408, 411, 412, 430, 440, 446, 446, 447, 451, 456, 462, 463, 477, 490, 497, 498, 504, 509, 519, 524, 531, 540, 542, 547, 559, 567, 585, 589, 591, 594, 610, 614, 615, 628, 631, 639, 640, 663, 665], "L": [79, 79, 99, 99, 106, 106, 110, 110, 145, 145, 178, 178, 191, 191, 198, 198, 204, 204, 218, 218, 245, 245, 269, 269, 286, 286, 292, 292, 298, 298, 319, 319, 337, 337, 354, 354, 395, 395, 405, 405, 407, 407, 435, 435, 444, 444, 445, 445, 457, 457, 473, 473, 496, 496, 504, 504, 519, 519, 521, 521, 543, 543, 547, 547, 576, 576, 585, 585, 611, 611, 613, 613, 630, 630, 637, 637, 663, 663]}, "dispersion_cm-1": {"(ζ, 0, 0)": {"ζ = 0": [0, 0, 0, 76, 76, 109, 116, 119, 119, 121, 125, 125, 182, 182, 200, 201, 202, 202, 203, 210, 214, 246, 279, 279, 287, 306, 306, 306, 326, 326, 328, 333, 347, 347, 379, 381, 384, 386, 386, 403, 403, 404, 411, 415, 415, 424, 446, 456, 464, 464, 477, 487, 487, 495, 505, 505, 512, 516, 522, 536, 538, 544, 544, 544, 556, 569, 569, 569, 573, 619, 619, 620, 623, 623, 627, 641, 675, 682], "ζ = 1/4*": [44, 58, 92, 94, 104, 110, 111, 120, 124, 125, 132, 136, 184, 185, 195, 201, 202, 210, 216, 225, 228, 242, 272, 280, 282, 290, 298, 301, 319, 322, 324, 333, 336, 338, 364, 369, 382, 395, 396, 404, 413, 414, 416, 424, 429, 435, 445, 452, 455, 457, 474, 484, 489, 496, 501, 508, 515, 520, 525, 533, 538, 538, 545, 548, 570, 575, 575, 579, 583, 615, 618, 621, 625, 627, 634, 639, 666, 677], "ζ = 1/2": [72, 89, 95, 98, 101, 103, 105, 122, 142, 145, 169, 175, 186, 188, 196, 201, 208, 213, 222, 224, 247, 251, 263, 275, 280, 286, 286, 289, 297, 304, 317, 327, 332, 340, 352, 360, 378, 395, 401, 408, 411, 412, 430, 440, 446, 446, 447, 451, 456, 462, 463, 477, 490, 497, 498, 504, 509, 519, 524, 531, 540, 542, 547, 559, 567, 585, 589, 591, 594, 610, 614, 615, 628, 631, 639, 640, 663, 665]}, "(ζ, ζ, 0)": {"ζ = 0": [0, 0, 0, 76, 76, 109, 116, 119, 119, 121, 125, 125, 182, 182, 200, 201, 202, 202, 203, 210, 214, 246, 279, 279, 287, 306, 306, 306, 326, 326, 328, 333, 347, 347, 379, 381, 384, 386, 386, 403, 403, 404, 411, 415, 415, 424, 446, 456, 464, 464, 477, 487, 487, 495, 505, 505, 512, 516, 522, 536, 538, 544, 544, 544, 556, 569, 569, 569, 573, 619, 619, 620, 623, 623, 627, 641, 675, 682], "ζ = 1/3*": [80, 80, 88, 109, 109, 114, 132, 143, 143, 147, 160, 160, 180, 180, 209, 209, 211, 218, 218, 228, 251, 251, 261, 261, 277, 277, 286, 300, 300, 304, 310, 310, 338, 346, 346, 353, 376, 397, 397, 413, 424, 428, 428, 433, 436, 436, 454, 454, 462, 479, 480, 480, 484, 484, 499, 499, 507, 507, 508, 513, 545, 553, 553, 559, 575, 589, 589, 595, 604, 604, 617, 617, 632, 632, 636, 639, 659, 659], "ζ = 1/2": [72, 89, 95, 98, 101, 103, 105, 122, 142, 145, 169, 175, 186, 188, 196, 201, 208, 213, 222, 224, 247, 251, 263, 275, 280, 286, 286, 289, 297, 304, 317, 327, 332, 340, 352, 360, 378, 395, 401, 408, 411, 412, 430, 440, 446, 446, 447, 451, 456, 462, 463, 477, 490, 497, 498, 504, 509, 519, 524, 531, 540, 542, 547, 559, 567, 585, 589, 591, 594, 610, 614, 615, 628, 631, 639, 640, 663, 665]}, "(0, 0, ζ)": {"ζ = 0": [0, 0, 0, 76, 76, 109, 116, 119, 119, 121, 125, 125, 182, 182, 200, 200, 202, 202, 210, 210, 229, 246, 279, 279, 287, 306, 306, 320, 326, 326, 328, 347, 347, 356, 379, 381, 384, 386, 386, 403, 403, 404, 411, 411, 415, 415, 446, 446, 464, 464, 477, 480, 487, 487, 501, 505, 505, 512, 522, 538, 544, 544, 544, 544, 569, 569, 569, 573, 573, 582, 619, 619, 623, 623, 624, 627, 675, 683], "ζ = 1/4*": [25, 25, 44, 68, 68, 103, 117, 120, 120, 120, 124, 124, 185, 185, 198, 198, 204, 204, 209, 209, 229, 239, 281, 281, 293, 299, 299, 314, 331, 331, 334, 345, 345, 354, 380, 383, 384, 390, 390, 400, 402, 402, 411, 411, 414, 414, 448, 448, 460, 460, 477, 478, 492, 492, 505, 505, 506, 513, 520, 531, 541, 541, 542, 542, 571, 571, 574, 574, 574, 581, 619, 619, 622, 622, 624, 626, 677, 682], "ζ = 1/2": [49, 49, 49, 49, 81, 81, 118, 118, 123, 123, 123, 123, 192, 192, 192, 192, 207, 207, 207, 207, 232, 232, 289, 289, 289, 289, 304, 304, 338, 338, 338, 338, 345, 345, 382, 382, 392, 392, 397, 397, 397, 397, 413, 413, 413, 413, 453, 453, 453, 453, 477, 477, 500, 500, 500, 500, 517, 517, 518, 518, 539, 539, 539, 539, 574, 574, 574, 574, 579, 579, 621, 621, 621, 621, 624, 624, 680, 680]}}, "density_of_states": {"bin_width_cm-1": 40, "percent_of_modes": [0, 2, 7, 5, 6, 7, 4, 8, 6, 4, 9, 8, 9, 7, 6, 10, 3, 0]}, "mean_frequency_cm-1": 379, "mean_frequency_by_element_cm-1": {"Mg": 308, "Sn": 211, "O": 460}, "debye_temperature_of_the_mean_frequency_K": 728, "widest_gap_cm-1": 17, "branch_groups": [{"branches": 22, "range_cm-1": [0, 251], "kinetic_energy_percent": {"Sn": 59, "O": 27, "Mg": 14}}, {"branches": 54, "range_cm-1": [261, 641], "kinetic_energy_percent": {"O": 75, "Mg": 16}}, {"branches": 2, "range_cm-1": [658, 683], "kinetic_energy_percent": {"O": 86}}], "zero_point_energy_meV_per_atom": 70.5, "vibrational_free_energy_meV_per_atom": {"50 K": 70, "100 K": 69, "200 K": 62, "298 K": 48, "600 K": -31, "1000 K": -190}, "vibrational_entropy_J_per_K_mol_atoms": {"50 K": 0.9, "100 K": 3.7, "200 K": 10.6, "298 K": 17.1, "600 K": 31.9, "1000 K": 44.0}, "isochoric_heat_capacity_J_per_K_mol_atoms": {"50 K": 2.1, "100 K": 6.3, "200 K": 14.1, "298 K": 18.6, "600 K": 23.0, "1000 K": 24.2}, "isochoric_specific_heat_at_298_K_J_per_g_K": 0.453, "mean_on_site_force_constant_N_per_m": {"Mg": 151, "Sn": 440, "O": 219}, "rms_displacement_along_one_axis_at_298_K_Å": {"Mg": 0.078, "Sn": 0.063, "O": 0.077}, "rms_displacement_along_one_axis_at_0_K_Å": {"Mg": 0.051, "Sn": 0.031, "O": 0.053}, "rms_displacement_by_axis_at_298_K_Å": {"Mg": {"c": 0.084, "perpendicular to c": 0.075}, "Sn": {"c": 0.079, "perpendicular to c": 0.054}, "O": {"c": 0.085, "perpendicular to c": 0.072}}}, "structure": {"cell": {"a": 6.245, "c": 9.33}, "sites": [["Mg", "2b", "1/3", "2/3", 0], ["Mg", "2b", "1/3", "2/3", 0.3733], ["Sn", "6c", 0.1644, 0.8356, 0.6597], ["O", "2a", 0, 0, 0.0455], ["O", "2b", "1/3", "2/3", 0.7798], ["O", "6c", 0.1692, 0.8308, 0.2618], ["O", "6c", 0.4817, 0.5183, 0.5326]], "relaxed_in": "r²SCAN", "starting_structure": "a calculated one from the Materials Project"}, "ground_state": {"method": "r²SCAN", "program": "dft", "energy_above_hull_meV_per_atom": 67, "magnetic_order": "none"}, "notes_on_the_results": {"notes": ["The zone's boundary is listed only where a wave doubles the cell. The softest mode there has 71% of its kinetic energy on Sn and 22% on O, and moves the atoms mostly perpendicular to c.", "The remaining notes are on the crystal's structure and ground state.", "Learned potentials relaxed some other structures of this formula and put them higher, and DFT didn't calculate them, so one may still be lower."]}, "run_times": {"this_property": ["r²SCAN single point (26 atoms, 144 k-points): 29 s on 4 vCPUs (AMD EPYC).", "r²SCAN single point, 76 runs: from 27 s (26 atoms, 144 k-points) to 85 s (52 atoms, 72 k-points) on 16 vCPUs (AMD EPYC), summing to 72 min.", "r²SCAN DFPT permittivity and Born charges with their ground state (26 atoms, 75 k-points, further k-points of its own for the field's response): 24 s on 16 vCPUs (AMD EPYC).", "phonopy, phonon spectrum and thermal properties from given force constants (26 atoms): 5 s on 4 vCPUs (AMD EPYC).", "phonopy, phonon density of states from given force constants (26 atoms): 3 s on 4 vCPUs (AMD EPYC).", "phonopy, phonon dispersion from given force constants (26 atoms): 2 s on 4 vCPUs (AMD EPYC).", "Together these used 19 vCPU-hours."]}}